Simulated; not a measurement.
{"formula": "AgB3O5", "space_group": "Pna2_1", "property": "spin–orbit splittings at the band edges", "method": {"name": "r²SCAN with spin–orbit coupling", "program": "dft", "known_error": "In our tests on 11 semiconductors with no atom heavier than tellurium, r²SCAN's split-off energies were typically 5% under the measured ones (in Carrier and Wei, arXiv:cond-mat/0403409), while its gaps are usually too narrow, and its spin splittings have had only one test against measurement (Sakano et al., arXiv:1205.3005)."}, "notes": ["The bands, and so the gap, were made self-consistent with spin–orbit coupling, with no atom moved.", "The remaining notes are on the crystal's structure and ground state.", "A crystal with this formula and space group has been made, but this one began from another, predicted structure, and needn't have the same arrangement of atoms.", "r²SCAN puts Cu's and Ag's filled d levels too high, so such a compound's gap is typically 0.8 to 1.5 eV too narrow, and can close."], "values": {"r²SCAN_gap_without_the_coupling_eV": 3.17, "r²SCAN_gap_with_the_coupling_eV": 3.13, "valence_top_at": "Γ", "conduction_bottom_at": "Γ", "valence_spin_splitting_meV": 0, "valence_spin_splitting_coefficient_α_eV_Å": "under 0.05", "conduction_spin_splitting_meV": 0, "conduction_spin_splitting_coefficient_α_eV_Å": "under 0.05"}, "structure": {"cell": {"a": 9.129, "b": 7.917, "c": 5.105}, "sites": [["Ag", "4a", 0.0533, 0.0542, 0], ["B", "4a", 0.0143, 0.6437, 0.1378], ["B", "4a", 0.1804, 0.4266, 0.9623], ["B", "4a", 0.1773, 0.7199, 0.7818], ["O", "4a", 0.0783, 0.4909, 0.1567], ["O", "4a", 0.0703, 0.764, 0.965], ["O", "4a", 0.1028, 0.3078, 0.7856], ["O", "4a", 0.1997, 0.8376, 0.5914], ["O", "4a", 0.2428, 0.5662, 0.7997]], "relaxed_in": "r²SCAN", "starting_structure": "a guess, made by putting other elements into another crystal's structure, and relaxing or resizing it with learned potentials"}, "ground_state": {"method": "r²SCAN", "program": "dft", "energy_above_hull_meV_per_atom": 0, "magnetic_order": "none"}, "notes_on_the_results": {"notes": ["Without the coupling, neither edge is a threefold level that lies clear of the other bands, so no split-off energy is given.", "Spins at the valence edge: the band's two branches lie within 1 meV of each other. Near Γ they have no splitting that is linear in k, or one with a coefficient under 0.05 eV Å. The fit gives about 0.038, which is too small to be resolved here.", "Spins at the conduction edge: the band's two branches lie within 1 meV of each other. Near Γ they have no splitting that is linear in k, or one with a coefficient under 0.05 eV Å."]}, "run_times": {"this_property": ["r²SCAN+SOC single point with band energies (36 atoms, 24 k-points, with a search for the band edges over many further k-points): 1.9 min on 16 vCPUs (AMD EPYC)."]}}